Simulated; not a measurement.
{"material": "amorphous Al₀.₉La₀.₁O₁.₅ on 4H-SiC", "family": "amorphous insulators on GaN and silicon carbide", "design": {"channel": "4H-SiC", "host": "Al", "guest": "La", "share": 0.1, "nitrogen": 0}, "what": "one periodic stack of amorphous Al₀.₉La₀.₁O₁.₅ and 4H-SiC(0001), with two interfaces", "formula": "Al40La4C120H24O78Si120", "method": "Quenched from the melt with the learned potential PET-MAD, and partly relaxed in r²SCAN with the channel's inner planes held. The barriers use this stack's line-up, HSE06 edges for the channel, and dielectric-dependent PBE0 edges for the vibrating glass. The channel is two mirrored halves, whose backs are capped with hydrogen and face each other across a gap.", "check_against_measurements": {"summary": "Barriers for holes were compared with 18 photoemission values from three groups, mostly of simple oxides on GaN. A change of insulator within one group's values was 0.63 eV off, against 1.03 eV for predicting no change, but among the metal oxides alone it was hardly better than predicting no change. Barriers for electrons failed the same check (1.6 eV off, no better than no change), and oxynitrides, the interface's own dipole and the other properties are unchecked.", "properties": {"barrier for holes": {"bar": "missed, with an error in a change of 0.63 eV, where 0.5 was allowed and predicting no change gives 1.03", "least_change_taken_as_resolved": "0.65 eV"}}, "failed": {"barrier for electrons": "an error in a change of 1.63 eV, against a bar of 0.50 and 1.60 for predicting no change"}}, "known_limit": "Against 12 measured cases on GaN and SiC, ten of this method's conduction edges were within about 0.8 eV, as often high as low. MgO's was about 3 eV too low, and that of an oxide of Al and Ti 1.5 eV too high. So a change in the barrier for electrons between insulators was no better than predicting none.", "caveats": ["By our own rule, a cell is partly crystallised if its cations' strongest Bragg peak is over half a perfect crystal's. Glassy ones have 0.15 to 0.4 of it, and some lie between.", "The hybrid's gaps of these glasses can miss those of real films by about 2 eV either way. Silica's is 9.9 eV against a measured 8.9 (Afanas'ev and Stesmans, 2000), and MgO's barriers on GaN are 2.3 eV for holes and 0.1 for electrons, against a measured 1.2 and 2.8 (Supardan and colleagues, 2019)."], "against_photoemission": "This very pair wasn't compared. In the check's Al₂O₃ on 4H-SiC, the insulator's conduction edge over the channel's valence edge is 0.82 eV below one group's measured value, and the barrier for holes is 0.71 eV above one group's measured value. This design may miss by another amount.", "quench_ps": 13.8, "partly_crystallised": false, "strongest_bragg_peak_of_the_cations": 0.214, "barriers_ev": {"electrons": 1.517, "holes": 2.417}, "r2scan_gap_at_one_k_point_ev": 3.0, "largest_force_left_ev_angstrom": 0.022, "structure_from_learned_potential": {"lattice_angstrom": [[9.228, 5.328, 0.0], [-9.228, 5.328, 0.0], [0.0, 0.0, 44.691]], "sites_fractional": [["Si", 0.9969, 0.5041, 0.613], ["Si", 0.167, 0.8371, 0.6144], ["Si", 0.999, 0.0026, 0.6147], ["Si", 0.1632, 0.3342, 0.6131], ["Si", 0.3283, 0.6637, 0.6142], ["Si", 0.3333, 0.1677, 0.6126], ["Si", 0.4942, 0.4983, 0.6113], ["Si", 0.6651, 0.8321, 0.6128], ["Si", 0.5058, 0.9981, 0.6145], ["Si", 0.6596, 0.3298, 0.6112], ["Si", 0.8271, 0.664, 0.6137], ["Si", 0.8343, 0.1753, 0.6137], ["C", 0.1647, 0.6696, 0.5998], ["C", 0.3367, 0.0012, 0.6002], ["C", 0.1652, 0.1669, 0.5997], ["C", 0.3291, 0.4996, 0.5986], ["C", 0.497, 0.8296, 0.5998], ["C", 0.496, 0.3327, 0.598], ["C", 0.6646, 0.6664, 0.5987], ["C", 0.8327, 0.0036, 0.6009], ["C", 0.6654, 0.1663, 0.5985], ["C", 0.8293, 0.4993, 0.5995], ["C", 0.9965, 0.8333, 0.6005], ["C", 0.9994, 0.3382, 0.5988], ["Si", 0.1665, 0.6673, 0.5572], ["Si", 0.3343, 0.0001, 0.5574], ["Si", 0.1663, 0.1666, 0.557], ["Si", 0.3323, 0.5001, 0.5567], ["Si", 0.499, 0.8324, 0.5572], ["Si", 0.4988, 0.3327, 0.5562], ["Si", 0.6666, 0.6669, 0.5566], ["Si", 0.8335, 0.0008, 0.5575], ["Si", 0.6663, 0.1662, 0.5567], ["Si", 0.833, 0.5, 0.5568], ["Si", 0.9992, 0.8334, 0.5575], ["Si", 0.9999, 0.3344, 0.5568], ["C", 0.1667, 0.5, 0.5429], ["C", 0.3333, 0.8333, 0.5429], ["C", 0.1667, 1.0, 0.5429], ["C", 0.3333, 0.3333, 0.5429], ["C", 0.5, 0.6667, 0.5429], ["C", 0.5, 0.1667, 0.5429], ["C", 0.6667, 0.5, 0.5429], ["C", 0.8333, 0.8333, 0.5429], ["C", 0.6667, 1.0, 0.5429], ["C", 0.8333, 0.3333, 0.5429], ["C", 0.0, 0.6667, 0.5429], ["C", 0.0, 0.1667, 0.5429], ["Si", 0.1667, 0.5, 0.5005], ["Si", 0.3333, 0.8333, 0.5005], ["Si", 0.1667, 1.0, 0.5005], ["Si", 0.3333, 0.3333, 0.5005], ["Si", 0.5, 0.6667, 0.5005], ["Si", 0.5, 0.1667, 0.5005], ["Si", 0.6667, 0.5, 0.5005], ["Si", 0.8333, 0.8333, 0.5005], ["Si", 0.6667, 1.0, 0.5005], ["Si", 0.8333, 0.3333, 0.5005], ["Si", 0.0, 0.6667, 0.5005], ["Si", 0.0, 0.1667, 0.5005], ["C", 0.1667, 0.6667, 0.4864], ["C", 0.3333, 0.0, 0.4864], ["C", 0.1667, 0.1667, 0.4864], ["C", 0.3333, 0.5, 0.4864], ["C", 0.5, 0.8333, 0.4864], ["C", 0.5, 0.3333, 0.4864], ["C", 0.6667, 0.6667, 0.4864], ["C", 0.8333, 0.0, 0.4864], ["C", 0.6667, 0.1667, 0.4864], ["C", 0.8333, 0.5, 0.4864], ["C", 0.0, 0.8333, 0.4864], ["C", 0.0, 0.3333, 0.4864], ["Si", 0.1667, 0.6667, 0.4442], ["Si", 0.3333, 0.0, 0.4442], ["Si", 0.1667, 0.1667, 0.4442], ["Si", 0.3333, 0.5, 0.4442], ["Si", 0.5, 0.8333, 0.4442], ["Si", 0.5, 0.3333, 0.4442], ["Si", 0.6667, 0.6667, 0.4442], ["Si", 0.8333, 0.0, 0.4442], ["Si", 0.6667, 0.1667, 0.4442], ["Si", 0.8333, 0.5, 0.4442], ["Si", 0.0, 0.8333, 0.4442], ["Si", 0.0, 0.3333, 0.4442], ["C", 1.0, 0.5, 0.4302], ["C", 0.1667, 0.8333, 0.4302], ["C", 0.0, 0.0, 0.4302], ["C", 0.1667, 0.3333, 0.4302], ["C", 0.3333, 0.6667, 0.4302], ["C", 0.3333, 0.1667, 0.4302], ["C", 0.5, 0.5, 0.4302], ["C", 0.6667, 0.8333, 0.4302], ["C", 0.5, 1.0, 0.4302], ["C", 0.6667, 0.3333, 0.4302], ["C", 0.8333, 0.6667, 0.4302], ["C", 0.8333, 0.1667, 0.4302], ["Si", 1.0, 0.5, 0.3878], ["Si", 0.1667, 0.8333, 0.3878], ["Si", 0.0, 0.0, 0.3878], ["Si", 0.1667, 0.3333, 0.3878], ["Si", 0.3333, 0.6667, 0.3878], ["Si", 0.3333, 0.1667, 0.3878], ["Si", 0.5, 0.5, 0.3878], ["Si", 0.6667, 0.8333, 0.3878], ["Si", 0.5, 1.0, 0.3878], ["Si", 0.6667, 0.3333, 0.3878], ["Si", 0.8333, 0.6667, 0.3878], ["Si", 0.8333, 0.1667, 0.3878], ["C", 0.1667, 0.6667, 0.3737], ["C", 0.3333, 0.0, 0.3737], ["C", 0.1667, 0.1667, 0.3737], ["C", 0.3333, 0.5, 0.3737], ["C", 0.5, 0.8333, 0.3737], ["C", 0.5, 0.3333, 0.3737], ["C", 0.6667, 0.6667, 0.3737], ["C", 0.8333, 0.0, 0.3737], ["C", 0.6667, 0.1667, 0.3737], ["C", 0.8333, 0.5, 0.3737], ["C", 0.0, 0.8333, 0.3737], ["C", 0.0, 0.3333, 0.3737], ["H", 0.1667, 0.6667, 0.3498], ["H", 0.3333, 0.0, 0.3498], ["H", 0.1667, 0.1667, 0.3498], ["H", 0.3333, 0.5, 0.3498], ["H", 0.5, 0.8333, 0.3498], ["H", 0.5, 0.3333, 0.3498], ["H", 0.6667, 0.6667, 0.3498], ["H", 0.8333, 0.0, 0.3498], ["H", 0.6667, 0.1667, 0.3498], ["H", 0.8333, 0.5, 0.3498], ["H", 0.0, 0.8333, 0.3498], ["H", 0.0, 0.3333, 0.3498], ["Si", 0.0162, 0.5041, 0.0013], ["Si", 0.1759, 0.8413, 0.9989], ["Si", 0.0035, 0.0038, 0.0007], ["Si", 0.17, 0.3377, 0.0023], ["Si", 0.3429, 0.6735, 0.0002], ["Si", 0.3371, 0.1732, 0.0022], ["Si", 0.5018, 0.5022, 0.9979], ["Si", 0.6715, 0.8408, 0.0002], ["Si", 0.5043, 0.0024, 0.0001], ["Si", 0.6688, 0.3372, 0.9993], ["Si", 0.8369, 0.6801, 0.9982], ["Si", 0.8363, 0.1744, 0.9997], ["C", 0.176, 0.6749, 0.0142], ["C", 0.3391, 0.0062, 0.0141], ["C", 0.169, 0.1695, 0.0152], ["C", 0.3386, 0.5047, 0.0139], ["C", 0.5052, 0.8382, 0.0146], ["C", 0.5047, 0.3397, 0.0141], ["C", 0.6672, 0.6695, 0.0129], ["C", 0.8379, 0.0058, 0.0138], ["C", 0.6682, 0.171, 0.0138], ["C", 0.8414, 0.507, 0.0108], ["C", 0.0059, 0.8381, 0.0134], ["C", 0.0033, 0.3352, 0.0156], ["Si", 0.1685, 0.6684, 0.0564], ["Si", 0.3343, 0.0008, 0.0564], ["Si", 0.1665, 0.1667, 0.057], ["Si", 0.3349, 0.5012, 0.0564], ["Si", 0.5007, 0.8339, 0.0566], ["Si", 0.501, 0.3348, 0.0565], ["Si", 0.6663, 0.6667, 0.0558], ["Si", 0.834, 0.0011, 0.0563], ["Si", 0.6666, 0.1673, 0.0562], ["Si", 0.8348, 0.5015, 0.0553], ["Si", 0.0009, 0.8338, 0.056], ["Si", 0.0002, 0.3333, 0.0571], ["C", 0.1667, 0.5, 0.0703], ["C", 0.3333, 0.8333, 0.0703], ["C", 0.1667, 1.0, 0.0703], ["C", 0.3333, 0.3333, 0.0703], ["C", 0.5, 0.6667, 0.0703], ["C", 0.5, 0.1667, 0.0703], ["C", 0.6667, 0.5, 0.0703], ["C", 0.8333, 0.8333, 0.0703], ["C", 0.6667, 1.0, 0.0703], ["C", 0.8333, 0.3333, 0.0703], ["C", 0.0, 0.6667, 0.0703], ["C", 0.0, 0.1667, 0.0703], ["Si", 0.1667, 0.5, 0.1127], ["Si", 0.3333, 0.8333, 0.1127], ["Si", 0.1667, 1.0, 0.1127], ["Si", 0.3333, 0.3333, 0.1127], ["Si", 0.5, 0.6667, 0.1127], ["Si", 0.5, 0.1667, 0.1127], ["Si", 0.6667, 0.5, 0.1127], ["Si", 0.8333, 0.8333, 0.1127], ["Si", 0.6667, 1.0, 0.1127], ["Si", 0.8333, 0.3333, 0.1127], ["Si", 0.0, 0.6667, 0.1127], ["Si", 0.0, 0.1667, 0.1127], ["C", 0.1667, 0.6667, 0.1268], ["C", 0.3333, 0.0, 0.1268], ["C", 0.1667, 0.1667, 0.1268], ["C", 0.3333, 0.5, 0.1268], ["C", 0.5, 0.8333, 0.1268], ["C", 0.5, 0.3333, 0.1268], ["C", 0.6667, 0.6667, 0.1268], ["C", 0.8333, 0.0, 0.1268], ["C", 0.6667, 0.1667, 0.1268], ["C", 0.8333, 0.5, 0.1268], ["C", 0.0, 0.8333, 0.1268], ["C", 0.0, 0.3333, 0.1268], ["Si", 0.1667, 0.6667, 0.169], ["Si", 0.3333, 0.0, 0.169], ["Si", 0.1667, 0.1667, 0.169], ["Si", 0.3333, 0.5, 0.169], ["Si", 0.5, 0.8333, 0.169], ["Si", 0.5, 0.3333, 0.169], ["Si", 0.6667, 0.6667, 0.169], ["Si", 0.8333, 0.0, 0.169], ["Si", 0.6667, 0.1667, 0.169], ["Si", 0.8333, 0.5, 0.169], ["Si", 0.0, 0.8333, 0.169], ["Si", 0.0, 0.3333, 0.169], ["C", 1.0, 0.5, 0.183], ["C", 0.1667, 0.8333, 0.183], ["C", 0.0, 0.0, 0.183], ["C", 0.1667, 0.3333, 0.183], ["C", 0.3333, 0.6667, 0.183], ["C", 0.3333, 0.1667, 0.183], ["C", 0.5, 0.5, 0.183], ["C", 0.6667, 0.8333, 0.183], ["C", 0.5, 1.0, 0.183], ["C", 0.6667, 0.3333, 0.183], ["C", 0.8333, 0.6667, 0.183], ["C", 0.8333, 0.1667, 0.183], ["Si", 1.0, 0.5, 0.2254], ["Si", 0.1667, 0.8333, 0.2254], ["Si", 0.0, 0.0, 0.2254], ["Si", 0.1667, 0.3333, 0.2254], ["Si", 0.3333, 0.6667, 0.2254], ["Si", 0.3333, 0.1667, 0.2254], ["Si", 0.5, 0.5, 0.2254], ["Si", 0.6667, 0.8333, 0.2254], ["Si", 0.5, 1.0, 0.2254], ["Si", 0.6667, 0.3333, 0.2254], ["Si", 0.8333, 0.6667, 0.2254], ["Si", 0.8333, 0.1667, 0.2254], ["C", 0.1667, 0.6667, 0.2395], ["C", 0.3333, 0.0, 0.2395], ["C", 0.1667, 0.1667, 0.2395], ["C", 0.3333, 0.5, 0.2395], ["C", 0.5, 0.8333, 0.2395], ["C", 0.5, 0.3333, 0.2395], ["C", 0.6667, 0.6667, 0.2395], ["C", 0.8333, 0.0, 0.2395], ["C", 0.6667, 0.1667, 0.2395], ["C", 0.8333, 0.5, 0.2395], ["C", 0.0, 0.8333, 0.2395], ["C", 0.0, 0.3333, 0.2395], ["H", 0.1667, 0.6667, 0.2634], ["H", 0.3333, 0.0, 0.2634], ["H", 0.1667, 0.1667, 0.2634], ["H", 0.3333, 0.5, 0.2634], ["H", 0.5, 0.8333, 0.2634], ["H", 0.5, 0.3333, 0.2634], ["H", 0.6667, 0.6667, 0.2634], ["H", 0.8333, 0.0, 0.2634], ["H", 0.6667, 0.1667, 0.2634], ["H", 0.8333, 0.5, 0.2634], ["H", 0.0, 0.8333, 0.2634], ["H", 0.0, 0.3333, 0.2634], ["O", 0.8366, 0.2006, 0.6497], ["La", 0.957, 0.1512, 0.6995], ["O", 0.6363, 0.4402, 0.7471], ["Al", 0.1538, 0.4942, 0.6659], ["O", 0.5772, 0.7261, 0.9146], ["O", 0.1463, 0.2993, 0.8622], ["Al", 0.1706, 0.0078, 0.6664], ["Al", 0.5448, 0.8594, 0.9376], ["O", 0.2322, 0.5559, 0.8239], ["Al", 0.4961, 0.3044, 0.6743], ["Al", 0.5162, 0.0525, 0.7229], ["O", 0.8362, 0.7075, 0.9621], ["Al", 0.8604, 0.4449, 0.876], ["Al", 0.2387, 0.8268, 0.7571], ["O", 0.3571, 0.6739, 0.963], ["O", 0.8765, 0.8933, 0.7931], ["O", 0.8154, 0.329, 0.7971], ["Al", 0.501, 0.3042, 0.9411], ["Al", 0.1569, 0.3022, 0.8997], ["Al", 0.9426, 0.7598, 0.7927], ["O", 0.3326, 0.1675, 0.6506], ["O", 0.5962, 0.0341, 0.8093], ["O", 0.4815, 0.5209, 0.7893], ["Al", 0.2056, 0.5471, 0.9409], ["O", 0.8257, 0.3275, 0.9063], ["Al", 0.2104, 0.7104, 0.8233], ["O", 0.4891, 0.5168, 0.8546], ["O", 0.3787, 0.2824, 0.7059], ["O", 0.6614, 0.8152, 0.6498], ["La", 0.8386, 0.8852, 0.9205], ["O", 0.1385, 0.0055, 0.7058], ["Al", 0.9909, 0.833, 0.723], ["O", 0.4043, 0.8546, 0.914], ["Al", 0.6289, 0.1957, 0.7916], ["O", 0.0542, 0.5028, 0.9656], ["O", 0.8033, 0.6422, 0.6509], ["O", 0.344, 0.005, 0.7413], ["O", 0.4633, 0.8751, 0.7104], ["O", 0.6202, 0.4952, 0.692], ["O", 0.5898, 0.8379, 0.7608], ["O", 0.5406, 0.4222, 0.908], ["O", 0.5301, 0.1678, 0.6933], ["O", 0.7961, 0.373, 0.695], ["O", 0.2251, 0.1901, 0.9128], ["O", 0.2869, 0.4711, 0.9163], ["Al", 0.5067, 0.8598, 0.794], ["Al", 0.2856, 0.1323, 0.7307], ["Al", 0.2952, 0.3894, 0.7728], ["O", 0.0185, 0.0159, 0.6518], ["La", 0.5866, 0.9192, 0.8623], ["O", 0.8315, 0.1934, 0.9645], ["Al", 0.7953, 0.9324, 0.7598], ["O", 0.6552, 0.3413, 0.9626], ["Al", 0.5801, 0.8876, 0.6793], ["O", 0.3299, 0.1874, 0.965], ["O", 0.4949, 0.9817, 0.9633], ["O", 0.2518, 0.681, 0.7402], ["O", 0.865, 0.8895, 0.7283], ["O", 0.9955, 0.1903, 0.9187], ["O", 0.3087, 0.6467, 0.6508], ["O", 0.5422, 0.9977, 0.6505], ["Al", 0.3482, 0.9594, 0.9376], ["Al", 0.8586, 0.4857, 0.8195], ["O", 0.2613, 0.35, 0.8134], ["O", 0.5669, 0.7231, 0.6976], ["Al", 0.4565, 0.7182, 0.7299], ["O", 0.7017, 0.0055, 0.9157], ["O", 0.0601, 0.8118, 0.7593], ["O", 0.7139, 0.4171, 0.8522], ["O", 0.4013, 0.527, 0.7375], ["Al", 0.5469, 0.4004, 0.8659], ["O", 0.2116, 0.9237, 0.9043], ["Al", 0.1115, 0.4981, 0.7374], ["O", 0.9555, 0.6819, 0.7033], ["Al", 0.5044, 0.4511, 0.7235], ["O", 0.1498, 0.3412, 0.6494], ["O", 0.4491, 0.1407, 0.9204], ["O", 0.64, 0.3141, 0.6478], ["Al", 0.6284, 0.6408, 0.6698], ["O", 0.1703, 0.859, 0.6506], ["O", 0.4956, 0.4822, 0.9604], ["Al", 0.2337, 0.774, 0.8931], ["O", 0.0998, 0.0427, 0.8351], ["O", 0.1972, 0.8555, 0.9627], ["O", 0.8741, 0.1213, 0.7538], ["O", 0.9683, 0.4398, 0.8465], ["O", 0.1744, 0.3353, 0.9657], ["Al", 0.3106, 0.1072, 0.894], ["O", 0.6727, 0.8551, 0.964], ["Al", 0.9372, 0.2788, 0.7765], ["Al", 0.6047, 0.4587, 0.7862], ["O", 0.1367, 0.6131, 0.9132], ["O", 0.2888, 0.8007, 0.8564], ["O", 0.1096, 0.4283, 0.7019], ["O", 0.5081, 0.7529, 0.8232], ["O", 0.636, 0.1822, 0.7503], ["O", 0.0151, 0.0162, 0.9635], ["O", 0.1316, 0.3976, 0.7669], ["Al", 0.9338, 0.0273, 0.8256], ["O", 0.0318, 0.6778, 0.8141], ["O", 0.541, 0.2885, 0.8013], ["O", 0.9269, 0.4187, 0.7476], ["O", 0.3192, 0.8207, 0.7917], ["O", 0.7148, 0.0642, 0.6959], ["Al", 0.2372, 0.2179, 0.8392], ["O", 0.0005, 0.5178, 0.651], ["O", 0.8095, 0.9617, 0.8559], ["O", 0.9678, 0.2068, 0.8124], ["O", 0.8984, 0.6128, 0.8913], ["O", 0.3792, 0.2201, 0.8621], ["O", 0.4938, 0.4916, 0.6476], ["Al", 0.8709, 0.5483, 0.6769], ["Al", 0.0916, 0.3736, 0.8326], ["Al", 0.6897, 0.1957, 0.6721], ["O", 0.784, 0.5842, 0.7981], ["Al", 0.8302, 0.1874, 0.9257], ["O", 0.2615, 0.2242, 0.7587], ["Al", 0.4124, 0.5553, 0.8239], ["Al", 0.16, 0.1778, 0.9497], ["La", 0.897, 0.5527, 0.9371], ["Al", 0.4787, 0.5412, 0.9221], ["Al", 0.751, 0.3639, 0.7343]]}, "structure_after_r2scan": {"lattice_angstrom": [[9.228, 5.328, 0.0], [-9.228, 5.328, 0.0], [0.0, 0.0, 44.691]], "sites_fractional": [["Si", 0.9953, 0.4998, 0.6129], ["Si", 0.1652, 0.8331, 0.6142], ["Si", 0.9976, 0.9991, 0.6146], ["Si", 0.1621, 0.3308, 0.6128], ["Si", 0.3261, 0.6597, 0.6141], ["Si", 0.3315, 0.1641, 0.6126], ["Si", 0.4924, 0.4956, 0.6112], ["Si", 0.6633, 0.8279, 0.6128], ["Si", 0.5041, 0.994, 0.6141], ["Si", 0.6574, 0.3253, 0.6113], ["Si", 0.8253, 0.6598, 0.6137], ["Si", 0.8328, 0.171, 0.6134], ["C", 0.1629, 0.6661, 0.5996], ["C", 0.3353, 0.998, 0.6001], ["C", 0.164, 0.1638, 0.5996], ["C", 0.3277, 0.4967, 0.5983], ["C", 0.4954, 0.8259, 0.5996], ["C", 0.4946, 0.3298, 0.5981], ["C", 0.6636, 0.6634, 0.5985], ["C", 0.8312, 0.9998, 0.6008], ["C", 0.6641, 0.163, 0.5983], ["C", 0.8275, 0.4953, 0.5996], ["C", 0.9947, 0.8297, 0.6005], ["C", 0.9979, 0.3345, 0.5986], ["Si", 0.1662, 0.6667, 0.5572], ["Si", 0.3342, 0.9996, 0.5574], ["Si", 0.1662, 0.1662, 0.5571], ["Si", 0.3321, 0.4996, 0.5567], ["Si", 0.4986, 0.8315, 0.5572], ["Si", 0.4985, 0.3322, 0.5563], ["Si", 0.6665, 0.6664, 0.5567], ["Si", 0.8333, 0.0001, 0.5575], ["Si", 0.6662, 0.1657, 0.5566], ["Si", 0.8327, 0.4993, 0.5569], ["Si", 0.9987, 0.8326, 0.5576], ["Si", 0.9997, 0.3339, 0.5568], ["C", 0.1667, 0.5, 0.5429], ["C", 0.3333, 0.8333, 0.5429], ["C", 0.1667, 1.0, 0.5429], ["C", 0.3333, 0.3333, 0.5429], ["C", 0.5, 0.6667, 0.5429], ["C", 0.5, 0.1667, 0.5429], ["C", 0.6667, 0.5, 0.5429], ["C", 0.8333, 0.8333, 0.5429], ["C", 0.6667, 1.0, 0.5429], ["C", 0.8333, 0.3333, 0.5429], ["C", 0.0, 0.6667, 0.5429], ["C", 0.0, 0.1667, 0.5429], ["Si", 0.1667, 0.5, 0.5005], ["Si", 0.3333, 0.8333, 0.5005], ["Si", 0.1667, 1.0, 0.5005], ["Si", 0.3333, 0.3333, 0.5005], ["Si", 0.5, 0.6667, 0.5005], ["Si", 0.5, 0.1667, 0.5005], ["Si", 0.6667, 0.5, 0.5005], ["Si", 0.8333, 0.8333, 0.5005], ["Si", 0.6667, 1.0, 0.5005], ["Si", 0.8333, 0.3333, 0.5005], ["Si", 0.0, 0.6667, 0.5005], ["Si", 0.0, 0.1667, 0.5005], ["C", 0.1667, 0.6667, 0.4864], ["C", 0.3333, 0.0, 0.4864], ["C", 0.1667, 0.1667, 0.4864], ["C", 0.3333, 0.5, 0.4864], ["C", 0.5, 0.8333, 0.4864], ["C", 0.5, 0.3333, 0.4864], ["C", 0.6667, 0.6667, 0.4864], ["C", 0.8333, 0.0, 0.4864], ["C", 0.6667, 0.1667, 0.4864], ["C", 0.8333, 0.5, 0.4864], ["C", 0.0, 0.8333, 0.4864], ["C", 0.0, 0.3333, 0.4864], ["Si", 0.1667, 0.6667, 0.4442], ["Si", 0.3333, 0.0, 0.4442], ["Si", 0.1667, 0.1667, 0.4442], ["Si", 0.3333, 0.5, 0.4442], ["Si", 0.5, 0.8333, 0.4442], ["Si", 0.5, 0.3333, 0.4442], ["Si", 0.6667, 0.6667, 0.4442], ["Si", 0.8333, 0.0, 0.4442], ["Si", 0.6667, 0.1667, 0.4442], ["Si", 0.8333, 0.5, 0.4442], ["Si", 0.0, 0.8333, 0.4442], ["Si", 0.0, 0.3333, 0.4442], ["C", 1.0, 0.5, 0.4302], ["C", 0.1667, 0.8333, 0.4302], ["C", 0.0, 0.0, 0.4302], ["C", 0.1667, 0.3333, 0.4302], ["C", 0.3333, 0.6667, 0.4302], ["C", 0.3333, 0.1667, 0.4302], ["C", 0.5, 0.5, 0.4302], ["C", 0.6667, 0.8333, 0.4302], ["C", 0.5, 1.0, 0.4302], ["C", 0.6667, 0.3333, 0.4302], ["C", 0.8333, 0.6667, 0.4302], ["C", 0.8333, 0.1667, 0.4302], ["Si", 1.0, 0.5, 0.3878], ["Si", 0.1667, 0.8333, 0.3878], ["Si", 0.0, 0.0, 0.3878], ["Si", 0.1667, 0.3333, 0.3878], ["Si", 0.3333, 0.6667, 0.3878], ["Si", 0.3333, 0.1667, 0.3878], ["Si", 0.5, 0.5, 0.3878], ["Si", 0.6667, 0.8333, 0.3878], ["Si", 0.5, 1.0, 0.3878], ["Si", 0.6667, 0.3333, 0.3878], ["Si", 0.8333, 0.6667, 0.3878], ["Si", 0.8333, 0.1667, 0.3878], ["C", 0.1667, 0.6667, 0.3737], ["C", 0.3333, 0.0, 0.3737], ["C", 0.1667, 0.1667, 0.3737], ["C", 0.3333, 0.5, 0.3737], ["C", 0.5, 0.8333, 0.3737], ["C", 0.5, 0.3333, 0.3737], ["C", 0.6667, 0.6667, 0.3737], ["C", 0.8333, 0.0, 0.3737], ["C", 0.6667, 0.1667, 0.3737], ["C", 0.8333, 0.5, 0.3737], ["C", 0.0, 0.8333, 0.3737], ["C", 0.0, 0.3333, 0.3737], ["H", 0.1667, 0.6667, 0.3498], ["H", 0.3333, 0.0, 0.3498], ["H", 0.1667, 0.1667, 0.3498], ["H", 0.3333, 0.5, 0.3498], ["H", 0.5, 0.8333, 0.3498], ["H", 0.5, 0.3333, 0.3498], ["H", 0.6667, 0.6667, 0.3498], ["H", 0.8333, 0.0, 0.3498], ["H", 0.6667, 0.1667, 0.3498], ["H", 0.8333, 0.5, 0.3498], ["H", 0.0, 0.8333, 0.3498], ["H", 0.0, 0.3333, 0.3498], ["Si", 0.0133, 0.5014, 0.0017], ["Si", 0.1741, 0.8383, 0.9988], ["Si", 0.0012, 0.0013, 0.0008], ["Si", 0.1685, 0.3365, 0.0023], ["Si", 0.3403, 0.6694, 0.0001], ["Si", 0.3339, 0.171, 0.0016], ["Si", 0.5007, 0.4992, 0.998], ["Si", 0.6694, 0.8367, 0.0006], ["Si", 0.5023, 0.9982, 0.9998], ["Si", 0.6654, 0.3325, 0.9994], ["Si", 0.8357, 0.6755, 0.9982], ["Si", 0.8343, 0.1709, 0.9998], ["C", 0.1742, 0.6724, 0.0143], ["C", 0.3378, 0.0046, 0.0136], ["C", 0.1668, 0.1679, 0.015], ["C", 0.3374, 0.502, 0.0141], ["C", 0.5031, 0.8346, 0.0147], ["C", 0.5022, 0.3364, 0.0141], ["C", 0.6667, 0.6668, 0.013], ["C", 0.8357, 0.003, 0.0139], ["C", 0.6664, 0.1674, 0.0138], ["C", 0.8386, 0.5033, 0.0109], ["C", 0.0042, 0.8356, 0.0133], ["C", 0.0013, 0.3325, 0.0157], ["Si", 0.1684, 0.6682, 0.0563], ["Si", 0.3343, 0.0007, 0.0561], ["Si", 0.1662, 0.1665, 0.0569], ["Si", 0.3347, 0.5007, 0.0563], ["Si", 0.5002, 0.8333, 0.0565], ["Si", 0.5004, 0.334, 0.0563], ["Si", 0.6661, 0.6661, 0.0557], ["Si", 0.8337, 0.0006, 0.0562], ["Si", 0.666, 0.1664, 0.0561], ["Si", 0.8342, 0.5007, 0.0553], ["Si", 0.0007, 0.8334, 0.0559], ["Si", 0.9998, 0.3326, 0.057], ["C", 0.1667, 0.5, 0.0703], ["C", 0.3333, 0.8333, 0.0703], ["C", 0.1667, 1.0, 0.0703], ["C", 0.3333, 0.3333, 0.0703], ["C", 0.5, 0.6667, 0.0703], ["C", 0.5, 0.1667, 0.0703], ["C", 0.6667, 0.5, 0.0703], ["C", 0.8333, 0.8333, 0.0703], ["C", 0.6667, 1.0, 0.0703], ["C", 0.8333, 0.3333, 0.0703], ["C", 0.0, 0.6667, 0.0703], ["C", 0.0, 0.1667, 0.0703], ["Si", 0.1667, 0.5, 0.1127], ["Si", 0.3333, 0.8333, 0.1127], ["Si", 0.1667, 1.0, 0.1127], ["Si", 0.3333, 0.3333, 0.1127], ["Si", 0.5, 0.6667, 0.1127], ["Si", 0.5, 0.1667, 0.1127], ["Si", 0.6667, 0.5, 0.1127], ["Si", 0.8333, 0.8333, 0.1127], ["Si", 0.6667, 1.0, 0.1127], ["Si", 0.8333, 0.3333, 0.1127], ["Si", 0.0, 0.6667, 0.1127], ["Si", 0.0, 0.1667, 0.1127], ["C", 0.1667, 0.6667, 0.1268], ["C", 0.3333, 0.0, 0.1268], ["C", 0.1667, 0.1667, 0.1268], ["C", 0.3333, 0.5, 0.1268], ["C", 0.5, 0.8333, 0.1268], ["C", 0.5, 0.3333, 0.1268], ["C", 0.6667, 0.6667, 0.1268], ["C", 0.8333, 0.0, 0.1268], ["C", 0.6667, 0.1667, 0.1268], ["C", 0.8333, 0.5, 0.1268], ["C", 0.0, 0.8333, 0.1268], ["C", 0.0, 0.3333, 0.1268], ["Si", 0.1667, 0.6667, 0.169], ["Si", 0.3333, 0.0, 0.169], ["Si", 0.1667, 0.1667, 0.169], ["Si", 0.3333, 0.5, 0.169], ["Si", 0.5, 0.8333, 0.169], ["Si", 0.5, 0.3333, 0.169], ["Si", 0.6667, 0.6667, 0.169], ["Si", 0.8333, 0.0, 0.169], ["Si", 0.6667, 0.1667, 0.169], ["Si", 0.8333, 0.5, 0.169], ["Si", 0.0, 0.8333, 0.169], ["Si", 0.0, 0.3333, 0.169], ["C", 1.0, 0.5, 0.183], ["C", 0.1667, 0.8333, 0.183], ["C", 0.0, 0.0, 0.183], ["C", 0.1667, 0.3333, 0.183], ["C", 0.3333, 0.6667, 0.183], ["C", 0.3333, 0.1667, 0.183], ["C", 0.5, 0.5, 0.183], ["C", 0.6667, 0.8333, 0.183], ["C", 0.5, 1.0, 0.183], ["C", 0.6667, 0.3333, 0.183], ["C", 0.8333, 0.6667, 0.183], ["C", 0.8333, 0.1667, 0.183], ["Si", 1.0, 0.5, 0.2254], ["Si", 0.1667, 0.8333, 0.2254], ["Si", 0.0, 0.0, 0.2254], ["Si", 0.1667, 0.3333, 0.2254], ["Si", 0.3333, 0.6667, 0.2254], ["Si", 0.3333, 0.1667, 0.2254], ["Si", 0.5, 0.5, 0.2254], ["Si", 0.6667, 0.8333, 0.2254], ["Si", 0.5, 1.0, 0.2254], ["Si", 0.6667, 0.3333, 0.2254], ["Si", 0.8333, 0.6667, 0.2254], ["Si", 0.8333, 0.1667, 0.2254], ["C", 0.1667, 0.6667, 0.2395], ["C", 0.3333, 0.0, 0.2395], ["C", 0.1667, 0.1667, 0.2395], ["C", 0.3333, 0.5, 0.2395], ["C", 0.5, 0.8333, 0.2395], ["C", 0.5, 0.3333, 0.2395], ["C", 0.6667, 0.6667, 0.2395], ["C", 0.8333, 0.0, 0.2395], ["C", 0.6667, 0.1667, 0.2395], ["C", 0.8333, 0.5, 0.2395], ["C", 0.0, 0.8333, 0.2395], ["C", 0.0, 0.3333, 0.2395], ["H", 0.1667, 0.6667, 0.2634], ["H", 0.3333, 0.0, 0.2634], ["H", 0.1667, 0.1667, 0.2634], ["H", 0.3333, 0.5, 0.2634], ["H", 0.5, 0.8333, 0.2634], ["H", 0.5, 0.3333, 0.2634], ["H", 0.6667, 0.6667, 0.2634], ["H", 0.8333, 0.0, 0.2634], ["H", 0.6667, 0.1667, 0.2634], ["H", 0.8333, 0.5, 0.2634], ["H", 0.0, 0.8333, 0.2634], ["H", 0.0, 0.3333, 0.2634], ["O", 0.8338, 0.1926, 0.6495], ["La", 0.9505, 0.1394, 0.6978], ["O", 0.63, 0.4215, 0.7465], ["Al", 0.1513, 0.4873, 0.6659], ["O", 0.5765, 0.7143, 0.9144], ["O", 0.1377, 0.2761, 0.8609], ["Al", 0.1667, 0.9988, 0.6664], ["Al", 0.5431, 0.8491, 0.9377], ["O", 0.2236, 0.5336, 0.8232], ["Al", 0.491, 0.2866, 0.6749], ["Al", 0.5095, 0.034, 0.7225], ["O", 0.8361, 0.6968, 0.9616], ["Al", 0.8541, 0.426, 0.8755], ["Al", 0.2317, 0.8074, 0.757], ["O", 0.3529, 0.6644, 0.9629], ["O", 0.8683, 0.8712, 0.7922], ["O", 0.8086, 0.3074, 0.7965], ["Al", 0.4929, 0.2904, 0.9413], ["Al", 0.1596, 0.2946, 0.898], ["Al", 0.935, 0.7379, 0.7923], ["O", 0.3286, 0.1601, 0.6507], ["O", 0.5897, 0.0125, 0.8083], ["O", 0.4734, 0.4988, 0.7884], ["Al", 0.2004, 0.5256, 0.9422], ["O", 0.8196, 0.3095, 0.9059], ["Al", 0.2035, 0.6893, 0.8232], ["O", 0.4802, 0.4956, 0.854], ["O", 0.3743, 0.2647, 0.7064], ["O", 0.6588, 0.8076, 0.6497], ["La", 0.8333, 0.862, 0.9226], ["O", 0.1325, 0.9885, 0.7057], ["Al", 0.985, 0.8145, 0.7227], ["O", 0.4028, 0.8414, 0.9138], ["Al", 0.6222, 0.1743, 0.791], ["O", 0.0504, 0.499, 0.9662], ["O", 0.7987, 0.6327, 0.6509], ["O", 0.3375, 0.9855, 0.7411], ["O", 0.4564, 0.8579, 0.7096], ["O", 0.6132, 0.4784, 0.6913], ["O", 0.5817, 0.8176, 0.76], ["O", 0.535, 0.4073, 0.9081], ["O", 0.5238, 0.1502, 0.6931], ["O", 0.7887, 0.3564, 0.6945], ["O", 0.2178, 0.1747, 0.9119], ["O", 0.2882, 0.4595, 0.9156], ["Al", 0.4986, 0.8381, 0.7934], ["Al", 0.279, 0.1131, 0.7308], ["Al", 0.2868, 0.3678, 0.7723], ["O", 0.0166, 0.0102, 0.6517], ["La", 0.5843, 0.8934, 0.8617], ["O", 0.8297, 0.1859, 0.9643], ["Al", 0.7874, 0.9109, 0.7587], ["O", 0.6482, 0.3307, 0.9626], ["Al", 0.5741, 0.8726, 0.6787], ["O", 0.3231, 0.1881, 0.9646], ["O", 0.4924, 0.9721, 0.9631], ["O", 0.2452, 0.663, 0.7398], ["O", 0.8552, 0.8647, 0.7276], ["O", 0.0046, 0.1941, 0.9201], ["O", 0.3052, 0.6412, 0.6506], ["O", 0.5416, 0.9915, 0.65], ["Al", 0.3437, 0.9445, 0.9373], ["Al", 0.8516, 0.4642, 0.8189], ["O", 0.2554, 0.3296, 0.8127], ["O", 0.5615, 0.7079, 0.6972], ["Al", 0.4489, 0.6998, 0.7291], ["O", 0.7034, 0.9927, 0.9158], ["O", 0.0533, 0.7915, 0.7591], ["O", 0.707, 0.3979, 0.852], ["O", 0.3937, 0.5087, 0.7366], ["Al", 0.5406, 0.3825, 0.8659], ["O", 0.2083, 0.9055, 0.9036], ["Al", 0.1049, 0.4803, 0.7372], ["O", 0.9513, 0.6637, 0.7031], ["Al", 0.4995, 0.4358, 0.7231], ["O", 0.1487, 0.3365, 0.649], ["O", 0.4407, 0.1263, 0.9209], ["O", 0.6339, 0.3023, 0.6478], ["Al", 0.6256, 0.6288, 0.6696], ["O", 0.1678, 0.8523, 0.6503], ["O", 0.4957, 0.479, 0.9606], ["Al", 0.2303, 0.7541, 0.8933], ["O", 0.0959, 0.0224, 0.8329], ["O", 0.1942, 0.8501, 0.9626], ["O", 0.8668, 0.0998, 0.7528], ["O", 0.9596, 0.417, 0.846], ["O", 0.1729, 0.3386, 0.9654], ["Al", 0.3033, 0.0901, 0.8941], ["O", 0.6683, 0.8441, 0.9643], ["Al", 0.9294, 0.2569, 0.7755], ["Al", 0.5971, 0.4374, 0.7857], ["O", 0.1343, 0.5933, 0.9136], ["O", 0.2837, 0.7756, 0.8565], ["O", 0.1037, 0.4144, 0.7014], ["O", 0.4996, 0.7295, 0.8222], ["O", 0.6302, 0.1634, 0.7496], ["O", 0.0102, 0.0134, 0.9636], ["O", 0.1242, 0.3774, 0.7662], ["Al", 0.9293, 0.007, 0.8239], ["O", 0.0241, 0.6562, 0.8139], ["O", 0.5347, 0.2673, 0.8006], ["O", 0.9198, 0.398, 0.7471], ["O", 0.3113, 0.7989, 0.7914], ["O", 0.7088, 0.0485, 0.6953], ["Al", 0.232, 0.1968, 0.8381], ["O", 0.9968, 0.5093, 0.6509], ["O", 0.8059, 0.9426, 0.8543], ["O", 0.9618, 0.186, 0.8112], ["O", 0.8918, 0.593, 0.8913], ["O", 0.3734, 0.2008, 0.8619], ["O", 0.4892, 0.4899, 0.6472], ["Al", 0.8631, 0.5323, 0.6766], ["Al", 0.0834, 0.3517, 0.8316], ["Al", 0.6825, 0.1795, 0.6714], ["O", 0.7767, 0.5624, 0.7976], ["Al", 0.8301, 0.1744, 0.9257], ["O", 0.2512, 0.2016, 0.7588], ["Al", 0.4034, 0.5323, 0.8231], ["Al", 0.1476, 0.176, 0.9481], ["La", 0.8883, 0.531, 0.9368], ["Al", 0.4774, 0.5298, 0.9222], ["Al", 0.7445, 0.3456, 0.7337]]}, "definitions": "The barrier for holes is the channel's valence edge less the insulator's, and that for electrons is the insulator's conduction edge less the channel's. By our own rule, the glass's valence edge passes over one filled level for every 20 anions, which in oxides usually puts it 0.2 to 0.7 eV under the highest, and with nitrogen can put it further. Its conduction edge passes over up to as many empty levels that are spread over fewer than ten atoms.", "run_times": ["r²SCAN and HSE06 on the channel's crystal (8 atoms): 8 s on 16 vCPUs (Intel Xeon).", "melt, quench and vibrations of the glass with PET-MAD, 6 runs (120 atoms): 2,777 to 2,895 s each on 4 vCPUs (AMD EPYC).", "r²SCAN relaxation of the glass in the DFT code, 6 runs (120 atoms): 106 to 367 s each on 16 vCPUs (AMD EPYC, Intel Xeon).", "levels of the glass in the DFT code, once with HSE06 and twice with dielectric-dependent PBE0, 6 runs (120 atoms): 172 to 497 s each on 16 vCPUs (AMD EPYC, Intel Xeon).", "melt and quench of the insulator on the channel with PET-MAD, 10 runs (290 atoms): 788 to 1,749 s each on 16 vCPUs (AMD EPYC, Intel Xeon).", "r²SCAN relaxation of the stack in the DFT code, 10 runs (386 atoms): 160 to 285 s each on 16 vCPUs (AMD EPYC, Intel Xeon)."]}